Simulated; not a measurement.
{"formula": "Pb2ZrTiO6", "space_group": "R3m", "property": "point defect", "of": {"defect": "Co on Ti's site"}, "method": {"name": "HSE06 supercell at one k-point, with the atoms relaxed from where r²SCAN left them after a search in PBEsol, and corrected for its size", "program": "VASP 6.6.1, with our DFT code for the band gap and the permittivities, and pydefect 0.10.1 for the correction", "known_error": "Twelve levels of V to Ni in five semiconductors, none an oxide or halide, lay 0.2 eV too near the valence band on average and up to 0.75; those tests had no relaxation in the hybrid. This method failed a later check on 3d metals on a host atom's site, though it would have passed without the cases in Ge. It missed 10 of 29 measured levels, and we allowed at most a fifth. With each missed one put at a band edge, it was off by 22% of the gap on average, and a guess of mid-gap by 22%. That leaves out 16 more, which it hadn't settled or hadn't been run for. Of the 14 in hosts other than Ge it missed 1, and was off by 9%, against that guess's 22%."}, "notes": ["Charges from +3 to −3 were calculated, in a supercell of 60 atoms whose images lie 10.0 Å apart. There, at one mean-value k-point, away from Γ, VASP relaxed 53 defect structures with PBEsol, and then, with r²SCAN, the best at each charge that the defect held. A relaxation stops, often at its first step in the second functional, once it is predicted to gain under 4 meV more in the first or 8 meV in the second, and that gain is counted. One that runs out of steps may have up to 50 meV left. The size correction (after Kumagai and Oba) uses a static permittivity of 30 to 171 by axis.", "The remaining notes are on the crystal's structure and ground state.", "In a wide-gap oxide of Ti, V, Nb, Ta, Mo or W, the gap in r²SCAN is typically 0 to 15% below the measured edge of absorption, by our tests."], "caution": "Some of these results are doubtful; see the notes after them.", "structure": {"cell": {"a": 5.735, "c": 14.245}, "sites": [["Pb", "3a", 0, 0, 0], ["Pb", "3a", 0, 0, 0.4975], ["Zr", "3a", 0, 0, 0.7296], ["Ti", "3a", 0, 0, 0.2297], ["O", "9b", 0.1667, 0.8333, 0.2936], ["O", "9b", 0.1768, 0.8232, 0.7987]], "relaxed_in": "r²SCAN", "starting_structure": "a calculated one from the Materials Project"}, "values": {"stable_charges": null, "transition_levels": null}, "ground_state": {"method": "r²SCAN", "program": "our DFT code", "energy_above_hull_meV_per_atom": 31, "magnetic_order": "none"}, "notes_on_the_results": {"notes": ["VASP then relaxed the perfect cell and seven of the defect's structures in HSE06, on the same lattice. The perfect cell's atoms moved by up to 0.03 Å, which gained 0.04 eV, and the defect's structures were given the same moves beforehand. The valence-band top is the perfect cell's highest level, moved by r²SCAN's step from its k-point to the true top. The gap of 3.89 eV is HSE06's by our DFT code on r²SCAN's structure, plus the 0.01 eV by which relaxing widened it at the cell's k-point. These values leave out spin–orbit coupling, which narrows the ground state's gap by 0.04 eV.", "With r²SCAN, VASP also ran the states that are stable or nearly so in a larger supercell, of 130 atoms whose images lie 12.8 Å apart, but at a charge of +2, a carrier that was held in the first cell didn't stay localised there. So they all keep the first cell's energies, of which that state's is less sure than usual.", "Its levels in HSE06 aren't settled, since not every run finished soundly.", "Counting from the valence-band top, the study from r²SCAN's energies, in HSE06's gap of 3.88 eV on r²SCAN's structure, has (+3/+2) at 0.06 eV; (+2/+1) at 0.33 eV; (+1/0) at 0.53 eV; (0/−1) at 0.88 eV; (−1/−2) at 1.99 eV. Not all of that study's levels are settled.", "These further numbers aren't settled. By HSE06's own states, at 0, −1 and −2, (0/−1) lies 0.34 eV above the valence-band top, and (−1/−2) lies 1.12 eV above the valence-band top.", "This defect has settled charges or levels only in r²SCAN, so no other functional confirms them.", "The remaining notes are on the crystal's structure and ground state.", "Another structure of this formula, one from the Materials Project in space group P4mm, lies 10 meV per atom below the crystal."]}, "run_times": {"this_property": ["Our DFT code, r²SCAN single point (10 atoms, 4×4×4 k-mesh): 6 s on 4 vCPUs (AMD EPYC).", "Our DFT code, HSE06 single point with band energies (10 atoms, 50 k-points, bands at 3 k-points): 34 s on 16 vCPUs (AMD EPYC).", "Our DFT code, r²SCAN single point with band energies (10 atoms, 5×5×5 k-mesh, bands at 4 k-points): 7 s on 4 vCPUs (AMD EPYC).", "Our DFT code, r²SCAN DFPT Γ-point phonons, permittivity and Born charges with their ground state (10 atoms, 4×4×4 k-mesh, further k-points of its own for the field's response): 17 s on 16 vCPUs (AMD EPYC).", "Our DFT code, r²SCAN DFPT Γ-point phonons with their ground state (10 atoms, 320 k-points): 36 s on 16 vCPUs (AMD EPYC).", "pydefect, finite-size charge corrections, 63 runs: 1 to 4 s each on 4 vCPUs (AMD EPYC), summing to 2.6 min.", "Its runs, timed or not, include those on the perfect crystal, and the semilocal search for the defect's structures."]}}